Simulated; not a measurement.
{"formula": "Cr3S4", "space_group": "C2/m", "property": "magnetic ground state among collinear orders", "method": {"name": "r²SCAN", "program": "dft", "known_error": "On metals of V to Ni other than oxides and halides in our tests, it told rightly whether a magnet has a net moment or is an antiferromagnet in 82 of 96, made strong magnets' net moments 14% too large on average, and gave moments to 13 of 22 that have no magnetic order."}, "notes": ["The moments are spins alone, and a site's is that within a sphere whose radius is about 0.4 of its atom's shortest bond.", "A label such as Cr1 counts that element's sites, in the structure's order.", "Without a U, r²SCAN can turn an insulating sulfide or selenide with moments into a metal, as r²SCAN did GaV₄S₈ in our tests, though most such metals had no gap in HSE06 either.", "r²SCAN can give a metal moments that are too large, or that the real one lacks, and can choose the wrong order.", "r²SCAN's large moments on Cr made several metals' volumes over 5% too large in our tests."], "caution": "Some of these results are doubtful; see the notes after them.", "structure": {"cell": {"a": 12.665, "b": 3.47, "c": 5.966, "beta": 116.75}, "sites": [["Cr", "2a", 0, 0, 0], ["Cr", "4i", 0.2588, 0, 0.2794], ["S", "4i", 0.1242, 0, 0.4558], ["S", "4i", 0.3628, 0, 0.0196]], "relaxed_in": "r²SCAN", "starting_structure": "a calculated one from the Materials Project"}, "values": {"magnetic_order": "antiferromagnetic", "kind_of_order_is_decided_in_this_method": true, "net_moment_μB_per_formula_unit": 0.0, "site_moments_μB": {"Cr1": [3.19, -3.19], "Cr2": [2.62, -2.62], "S1": [0.03, -0.03]}, "list_of_orders": [{"order": "parallel spins", "energy_meV_per_magnetic_atom": 0}, {"order": "spins opposed in none of the Cr1–Cr2 pairs at 3.02 Å, none of the Cr2–Cr2 pairs at 3.35 Å, all at 3.69 Å, none of the Cr1–Cr2 pairs at 4.40 Å, all at 4.44 Å, none at 4.61 Å and all of the Cr2–Cr2 pairs at 5.39 Å", "energy_meV_per_magnetic_atom": 6.3}, {"order": "the ground state's order (spins opposed in all of the Cr1–Cr2 pairs at 3.02 Å, all of the Cr2–Cr2 pairs at 3.35 Å, none at 3.69 Å, none of the Cr1–Cr2 pairs at 4.40 Å, all at 4.44 Å, all at 4.61 Å and all of the Cr2–Cr2 pairs at 5.39 Å)", "energy_meV_per_magnetic_atom": 12.2}]}, "measured": ["The measured magnetic order is antiferromagnetic, with ferromagnetic layers that alternate in direction (Bertaut et al., Journal de Physique, 1964).", "A real order can be non-collinear, or repeat over a longer distance than any of the few arrangements that are calculated."], "ground_state": {"method": "r²SCAN", "program": "dft", "energy_above_hull_meV_per_atom": 0}, "notes_on_the_results": {"notes": ["By their coarse meshes of k-points, the list's energies can be several meV off.", "Spins are opposed in all of the Cr1–Cr2 pairs at 2.93 Å and in all of the Cr2–Cr2 pairs at 3.24 Å. The spins form alternating (001) layers, 1.5 to 2.4 Å apart.", "This is the lowest state found from 14 collinear starts. The list's distances and energies, per Cr, are from rougher runs with fewer k-points, on the structure relaxed from parallel spins. With the two compared states relaxed and with the full k-points, this state lies 10.8 meV per Cr below parallel spins. The list leaves out further states, from +17.6 up.", "This order ends lower than in the list, after a relaxation that strains the crystal by up to 1.9% and shifts atoms by up to 0.07 Å."]}}